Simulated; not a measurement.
{"formula": "Hf2ZrPt4Sb4", "space_group": "I-42m", "property": "point defect", "of": {"defect": "Te on Sb's site", "site": ["Sb", "4c", 0, 0.5, 0]}, "method": {"name": "r²SCAN supercell at one k-point, searched from several starting structures in PBEsol, corrected for its size, and set against HSE06's band edges", "program": "VASP 6.6.1, with our DFT code for the band edges and the permittivity, and pydefect 0.10.1 for the correction"}, "notes": ["Charges from +1 to −1 were calculated, in a supercell of 55 atoms whose images lie 11.8 Å apart. There, at one mean-value k-point, away from Γ, VASP relaxed eleven defect structures with PBEsol, and then, with r²SCAN, the best at each charge that the defect held. A relaxation stops, often at its first step in the second functional, once it is predicted to gain under 4 meV more in the first or 8 meV in the second, and that gain is counted. One that runs out of steps may have up to 50 meV left. The size correction (after Kumagai and Oba) uses a static permittivity of 17.8 to 18.4 by axis. Of two sites it is on the one that is lowest at a charge of +1, by 0.30 eV in PBEsol. Its other charges were started only there, and on another site its levels may differ.", "Only the nearest neighbours are listed, so longer bonds may be left out.", "The remaining notes are on the crystal's structure and ground state.", "The gap in r²SCAN is typically 20 to 30% too narrow, by our tests.", "With spin–orbit coupling a gap in r²SCAN is usually too narrow, so it needn't be nearer the real one than the gap without."], "caution": "Some of these results are doubtful; see the notes after them.", "structure": {"cell": {"a": 6.371, "c": 12.482}, "sites": [["Hf", "4d", 0, 0.5, 0.25], ["Zr", "2a", 0, 0, 0], ["Pt", "8i", 0.2358, 0.2358, 0.1321], ["Sb", "4c", 0, 0.5, 0], ["Sb", "4e", 0, 0, 0.2662]], "relaxed_in": "r²SCAN", "starting_structure": "a calculated one from the Open Quantum Materials Database"}, "values": {"host_band_gap_eV": 1.47, "stable_charges": [1, 0], "further_charges_may_be_stable": true, "transition_levels": [{"charges": "+1/0", "above_valence_band_eV": 1.44, "below_conduction_band_eV": 0.03, "kind": "shallow donor"}], "formation_energy_with_fermi_level_at_valence_band_top_eV": {"+1": -0.11, "0": 1.33}, "formation_energy_with_fermi_level_in_mid_gap_eV": 0.63, "growth_for_these_energies": {"favours_the_defect": "most", "chemical_potentials_from_elements_at_0_K_eV": {"Te": -0.56, "Sb": -0.34}, "in_equilibrium_with": ["solid Hf₃Pt₄Sb₄ from OQMD", "solid Zr₃Pt₄Sb₄ from OQMD", "solid HfPt₃ from the Materials Project", "solid PtSb₂ from the Materials Project", "solid ZrTe₂ from the Materials Project"]}}, "ground_state": {"method": "r²SCAN", "program": "our DFT code", "energy_above_hull_meV_per_atom": 0, "magnetic_order": "none"}, "notes_on_the_results": {"notes": ["Aligned by the mean electrostatic potential, HSE06's valence-band top lies 0.17 eV below r²SCAN's, and its conduction-band bottom 0.03 eV above r²SCAN's, whose gap is 1.27 eV with the supercell's settings. These values leave out spin–orbit coupling, which narrows the ground state's gap by 0.15 eV. Unless it is said below, a deep level stays put while those edges move, so its depth changes by that edge's shift.", "The level (+1/0) is shallow: no deeper state of its electron was found by a search that began in PBEsol, and a hydrogen-like model with a calculated band mass of 0.71 free-electron masses binds it by roughly 0.029 eV.", "At a charge of +1, it has 4 Pt at 2.81 Å, 2 Hf at 3.15 Å and 2 Zr at 3.22 Å, where Sb had 4 Pt at 2.79 Å, 2 Hf at 3.12 Å and 2 Zr at 3.19 Å.", "This method can miss carriers that trap themselves on low-spin Co in its oxides, so it may miss one on Pt here, and a shallow level may in truth be deep. At a charge of −1 the extra electrons spread widely from each of the search's usual starting structures that settled in PBEsol, whose conduction band lies too low. So four distorted starting structures were relaxed again at a k-point where that band lies 0.22 eV higher. None gave a settled structure with those electrons localised in the gap. A DX centre isn't ruled out.", "With the Fermi level less than 0.11 eV above the valence-band top its energy is below zero, so it would form until it had pushed the Fermi level back."], "on_the_method": {"known_error": "Twenty donors' levels were 0.15 eV from measured ones on average, but the seven deeper than 0.1 eV were 0.4 off and the worst 1.4; formation energies were 0.5 eV off for Schottky and Frenkel pairs, nearly all in halides, and a like calculation of neutral oxygen vacancies was 0.8 eV off."}}, "run_times": {"this_property": ["Our DFT code, r²SCAN single point (11 atoms, 36 k-points): 18 s on 4 vCPUs (Intel Xeon).", "Our DFT code, HSE06 single point with band energies (11 atoms, 75 k-points, bands at 5 k-points): 4.5 min on 16 vCPUs (Intel Xeon).", "Our DFT code, r²SCAN single point with band energies (11 atoms, 75 k-points, bands at 4 k-points): 11 s on 4 vCPUs (Intel Xeon).", "Our DFT code, r²SCAN DFPT Γ-point phonons, permittivity and Born charges with their ground state (11 atoms, 75 k-points, further k-points of its own for the field's response): 86 s on 16 vCPUs (AMD EPYC).", "pydefect, finite-size charge corrections, 10 runs: 1 to 2 s each on 4 vCPUs (AMD EPYC), summing to 19 s.", "Its runs, timed or not, include those on the perfect crystal, and any on an element, but not those behind its hull of competing phases."]}}